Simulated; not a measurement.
{"formula": "ZnVTeO6", "space_group": "C2/c", "property": "relaxed structure and formation energy", "method": {"name": "r²SCAN", "program": "dft", "known_error": "On oxides and halides in our tests, it missed measured formation enthalpies by 0.07 eV per atom and volumes by 1% on average. Its competing phases and elements may have used any of our builds. Put on one zero, their energies agreed within 0.13 meV per atom in nine of ten, but about one magnetic run in fifty ended in another state."}, "notes": ["A learned potential took the relaxation's first steps, and DFT finished it. No distortion of lower symmetry was looked for, except any that an order of spins or orbitals brings, so the crystal may be unstable against one.", "The values with spin–orbit coupling rest on a further run, with no atom moved and the spins started along c. All the others leave it out.", "The hull is built from a list of measured and predicted phases of these elements, in the same method. Most of those were relaxed by a learned potential and then loosely by DFT, which in a few left the potential's cell as it was.", "In our tests the cohesive energies of 22 transition metals missed by 0.4 eV per atom on average, and a compound carries its elements' errors in proportion.", "A label such as O1 counts that element's sites, in the structure's order.", "The formation energy is relative to hcp Zn, bcc V, trigonal Te and O₂ molecules.", "Our list of phases has no other structure of this formula, so none was compared.", "r²SCAN can choose the wrong magnetic order, or give one to a crystal that really has none."], "caution": "Some of these results are doubtful; see the notes after them.", "structure": {"cell": {"a": 4.942, "b": 8.933, "c": 8.965, "beta": 90.82}, "sites": [["Zn", "4a", 0, 0, 0], ["V", "4e", 0, 0.3339, 0.25], ["Te", "4e", 0, 0.6566, 0.25], ["O", "8f", 0.145, 0.492, 0.1342], ["O", "8f", 0.1772, 0.1669, 0.1314], ["O", "8f", 0.1828, 0.1892, 0.6363]], "relaxed_in": "r²SCAN", "before_relaxation": {"source": "a calculated one from the Alexandria database", "space_group": "P-31c", "cell": {"a": 5.12, "c": 9.096}, "sites": [["Zn", "2b", 0, 0, 0], ["V", "2c", "1/3", "2/3", 0.25], ["Te", "2d", "2/3", "1/3", 0.25], ["O", "12i", 0.0002, 0.3546, 0.6342]]}}, "values": {"formation_energy_eV_per_atom": -1.676, "energy_above_hull_meV_per_atom": 87, "cohesive_energy_eV_per_atom": 4.5, "band_gap_eV": 0.77, "gap_is_direct": false, "least_direct_gap_eV": 0.79, "density_g_per_cm3": 5.71, "volume_Å3_per_atom": 10.99, "magnetic_order": "ferromagnetic", "kind_of_order_is_decided_in_this_method": false, "net_moment_μB_per_formula_unit": 1.0, "formation_energy_with_spin_orbit_eV_per_atom": -1.668, "band_gap_with_spin_orbit_eV": 0.77, "dimensions_of_bonding": 3, "is_polar": false, "nearest_neighbours_Å": {"V–O": 1.87, "Te–O": 1.91, "Zn–O": 2.08}, "neighbours": {"Zn": "6 O (2 at 2.08, 2 at 2.14 and 2 at 2.27 Å) [ZnO₆ octahedron, angles 86 to 94°]", "V": "6 O (2 at 1.87, 2 at 1.90 and 2 at 2.04 Å) [VO₆ octahedron, angles 81 to 96°]", "Te": "6 O (2 at 1.91 and 4 at 1.94 Å) [TeO₆ octahedron, angles 82 to 94°]", "O1": "1 V at 1.90 Å, 1 Te at 1.94 Å and 1 Zn at 2.14 Å", "O2": "1 Te at 1.91 Å, 1 V at 2.04 Å and 1 Zn at 2.08 Å", "O3": "1 V at 1.87 Å, 1 Te at 1.94 Å (V–O–Te 101°) and 1 Zn at 2.27 Å"}, "shortest_distances_of_other_pairs_Å": {"Zn–V": 3.63}, "lowest_mixture_of_other_formulas": [{"formula": "V2Te2O9", "space_group": "Fdd2", "share_of_atoms": 0.361, "formation_energy_eV_per_atom": -1.824, "structure_is_from": "the Materials Project"}, {"formula": "ZnTeO4", "space_group": "Pbcn", "share_of_atoms": 0.333, "formation_energy_eV_per_atom": -1.255, "structure_is_by_analogy": true}, {"formula": "Zn2V2O7", "space_group": "C2/c", "share_of_atoms": 0.306, "formation_energy_eV_per_atom": -2.244, "structure_is_from": "the Materials Project"}], "energy_above_that_mixture_meV_per_atom": 87}, "notes_on_the_results": {"notes": ["The crystal's relaxation began in space group P-31c with 18 atoms in the primitive cell, and didn't keep that symmetry.", "Through its 6 O, Zn shares corners with 6 V and 6 Te. Through its 6 O, V shares edges with 3 Te, and corners with 6 Zn. Through its 6 O, Te shares edges with 3 V, and corners with 6 Zn.", "The magnetic order is undecided, since the lowest states are too close to rank with confidence.", "The gap depends on the order: in r²SCAN and on the same k-points, another state, with opposed spins and no net moment, has a gap that is 0.06 eV wider.", "The starting structure's symmetry leaves electrons in a partly filled degenerate level, so strains that split it were tried too, and led to this state.", "The band gap is indirect, from a point near k = (0, 0.58, 0) to a point near k = (0, 0.33, 0). At their nearest, the two edges' k-points lie 0.18 Å⁻¹ apart. Both edges of the gap belong to the majority spin. The least direct gap within one spin lies at a point near k = (0, 0.5, 0). Here k is in the reciprocal axes of the conventional cell.", "Without a U, the gap in r²SCAN of a compound with moments on an open d shell can be several times too narrow."]}, "run_times": {"relaxation_and_ground_state": ["The learned potential PET-OMat, first guess at the structure, which DFT may not use (18 atoms): 8 s on 4 vCPUs (Intel Xeon).", "r²SCAN single point (18 atoms, 48 k-points, spin-polarised): 25 s on 4 vCPUs (AMD EPYC).", "r²SCAN relaxation, 4 runs (spin-polarised): from 24 s (18 atoms, 256 k-points, 7 steps) to 54 s (36 atoms, 90 k-points, 7 steps) on 16 vCPUs (AMD EPYC), summing to 2.7 min.", "r²SCAN single point, 2 runs (18 atoms, light settings): 10 s (196 k-points) and 19 s (144 k-points, spin-polarised) on 4 vCPUs (AMD EPYC).", "r²SCAN single point, 20 runs (spin-polarised): from 7 s (18 atoms, 96 k-points, light settings) to 39 s (36 atoms, 96 k-points, light settings) on 16 vCPUs (AMD EPYC), summing to 5.3 min.", "r²SCAN relaxation (36 atoms, 54 k-points, spin-polarised, 8 steps): 2.7 min on 16 vCPUs (AMD EPYC).", "r²SCAN single point with band energies, 3 runs (18 atoms, spin-polarised): from 9 s (60 k-points, bands at 21 k-points) to 31 s (180 k-points, bands at 190 k-points) on 16 vCPUs (AMD EPYC), summing to 58 s.", "r²SCAN+SOC single point with band energies (18 atoms, 60 k-points, bands at 21 k-points): 26 s on 16 vCPUs (AMD EPYC).", "Together these used 3.3 vCPU-hours."]}}